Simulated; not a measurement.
{"material": "amorphous SiO₂/largely crystalline HfO₂ with an oxide layer of 75% Ti and 25% Hg", "family": "dipole layers between amorphous silica and largely crystalline hafnia", "design": {"dopant": "Ti", "codopant": "Hg", "share": 25}, "added_cations_1e14_per_cm2": {"Hg": 1.81, "Ti": 5.44}, "method": "Learned potentials made this structure. NEP89 quenched the two films, and PET-MAD relaxed them, and then, with every mass set to 25 u, melted the middle of the stack at 5000 K, held it at 3200 K for 4.5 ps, cooled it to 1400 K in 9 ps and then to 100 K, and relaxed it. r²SCAN at 500 eV (PAW, Γ point, dipole correction) then relaxed it for up to 12 steps, towards 0.12 eV/Å. Atoms tagged 0 stayed where the potentials put them, and those tagged 2 moved as one body. The undoped stacks' and crystalline oxides' values were calculated beforehand in the DFT code, with the same PAW files. A threshold shift is the vacuum step of a blank, which is the same stack with a layer of HfO₂, less this stack's.", "check_against_measurements": "This method missed its check: for six elements, differences between mean shifts were 0.32 V off, where 0.25 was allowed and predicting no change gives 0.44. That supports a large change's direction, and not its size. The other quantities are unchecked. No measured shift was compared for Hg. Measured with Ti alone, in other stacks: about +0.25 V for 1 nm of its oxide (Maeng et al., Applied Physics Letters 96, 082905, 2010).", "limits": "There is no silicon channel, gate metal or fixed charge, and the layer was put at the interface by hand. The potentials have no explicit long-range electrostatics. PET-MAD's energies favour large dipoles more than r²SCAN's do, so it probably exaggerates differences between layers. The slab's free faces can set its gap. The melt's height is fixed by an assumed volume for each oxide, which the added thickness mostly repeats.", "note": "This is one small glass. Its step scatters from glass to glass by 0.6 to 1.2 V, depending on the layer, so only the mean of many is a prediction. A state's shares are as the DFT code divides it among the atoms, and another division would give other shares.", "zero_of_the_shifts": "The blank only adds HfO₂ to HfO₂, which should shift nothing, yet its vacuum step lies 0.26 ± 0.05 V from that of the stack with no layer, for an unknown cause. So the zero of these shifts is unsure by about that much, and those from the blank were mostly more negative than the measured ones.", "threshold_shift_of_all_cells_V": {"mean": -0.39, "standard_error": 0.068, "cells": 112, "mean_from_the_stack_with_no_layer": -0.12}, "r2SCAN": {"vacuum_step_hafnia_less_silica_eV": -1.755, "slab_gap_eV": 3.468, "highest_filled_state_shares": {"Si": 0.03, "O": 0.87, "Hf": 0.0, "Ti": 0.0, "Hg": 0.1}, "lowest_empty_state_shares": {"Si": 0.0, "O": 0.2, "Hf": 0.04, "Ti": 0.76, "Hg": 0.0}, "threshold_shift_V": -0.22, "largest_force_left_eV_per_angstrom": 0.518, "dopants": {"Hg": {"effective_coordination_number": 2.1, "oxygen_bond_angstrom": 2.016, "share_of_its_oxygens_on_Si": 0.75, "share_of_its_oxygens_on_Hf": 0.0}, "Ti": {"effective_coordination_number": 4.45, "oxygen_bond_angstrom": 1.879, "share_of_its_oxygens_on_Si": 0.26, "share_of_its_oxygens_on_Hf": 0.61}}, "Si_O_Si_bridges": 42, "oxygens_on_one_Si": 12, "O_O_bonds": 0}, "structure_from_the_learned_potentials": {"cell_angstrom": [10.5, 10.5, 29.0], "elements": "Si Si O O O Si O Si Si O O Si O O Si O O O O O O Si O O Si Si Si Si O O O Si O O O O Si O Si O O O O O Si O O O Si O O Si O Si O O Si O O O Si O Si O O O O O Si O Si O O O O Hf O Hf O Hf O O Hf O Hf Hf O O Hf O O O Hf O Hf O Hf O O O Hf O Hf O Hf Hf O Hf O O O O O O O O O O O O Hf O O O O Hf Hf O O Hf O O O Hf Hf Hf O Hf O O Hf O O O O Ti O O O O Hg Hg O O O O O Ti Ti Ti O O Ti O Ti O", "tags": "0110110001000111101101101011110110011101111111001001001110100000110001002121111122221222211212122111112211122121112121212212121212222122211122111111111111111111111111", "positions_angstrom": [[5.265, 9.789, 6.213], [7.536, 5.767, 9.251], [5.266, 7.909, 12.037], [4.364, 3.748, 6.618], [8.648, 5.357, 10.378], [1.208, 4.152, 12.53], [2.082, 4.79, 7.269], [4.171, 7.804, 8.226], [0.012, 1.104, 6.94], [3.401, 9.696, 11.962], [4.382, 6.175, 7.946], [0.307, 8.926, 5.948], [2.952, 1.602, 7.423], [9.426, 1.599, 13.608], [9.299, 8.619, 11.322], [7.266, 3.1, 14.041], [6.624, 5.771, 12.641], [5.263, 8.869, 7.591], [0.058, 3.826, 11.403], [9.435, 10.187, 11.552], [6.665, 4.502, 8.739], [3.844, 8.265, 11.377], [1.802, 2.935, 9.144], [0.81, 10.486, 6.052], [0.555, 1.576, 13.628], [8.231, 9.89, 6.185], [1.148, 6.844, 11.884], [6.607, 7.078, 11.681], [1.051, 3.122, 13.752], [1.371, 0.94, 12.362], [0.596, 0.721, 8.438], [4.275, 4.861, 16.294], [7.346, 0.733, 15.074], [3.448, 6.298, 5.577], [4.139, 8.991, 5.287], [0.989, 5.681, 13.012], [2.793, 0.634, 11.623], [7.252, 2.665, 10.467], [2.056, 1.378, 8.756], [3.196, 7.339, 17.214], [9.374, 8.258, 9.742], [2.725, 7.628, 14.837], [6.523, 6.725, 10.087], [2.628, 4.833, 16.186], [10.193, 4.932, 10.263], [2.672, 4.055, 11.88], [1.498, 8.148, 5.157], [10.365, 4.466, 8.745], [8.269, 2.045, 14.706], [6.758, 9.815, 5.527], [2.825, 8.132, 7.368], [6.05, 3.306, 9.661], [8.307, 6.558, 8.038], [2.994, 7.885, 5.76], [3.978, 8.182, 9.765], [2.674, 0.602, 9.999], [4.125, 3.365, 12.034], [8.932, 0.849, 6.577], [0.086, 8.022, 12.134], [9.318, 9.075, 5.259], [3.603, 5.219, 6.838], [0.397, 2.699, 6.83], [4.455, 2.186, 7.225], [5.073, 0.924, 6.388], [4.958, 3.853, 10.735], [0.735, 6.157, 10.465], [5.297, 2.321, 8.624], [10.45, 8.149, 7.367], [1.056, 3.74, 7.938], [7.922, 7.983, 11.876], [9.045, 8.014, 8.196], [8.076, 9.159, 7.618], [2.124, 5.716, 23.783], [2.033, 6.987, 20.02], [9.119, 5.716, 23.779], [9.063, 8.582, 18.453], [7.438, 4.536, 18.152], [3.812, 5.918, 19.738], [0.987, 0.822, 14.984], [7.425, 9.45, 15.915], [9.112, 2.906, 23.839], [2.118, 0.465, 23.789], [0.37, 1.757, 23.417], [0.374, 0.504, 21.833], [8.944, 3.162, 17.928], [9.126, 9.595, 22.319], [9.124, 0.467, 23.791], [0.37, 3.23, 22.031], [3.871, 7.006, 23.415], [3.894, 1.743, 12.035], [4.313, 7.761, 19.428], [5.621, 8.155, 23.842], [7.547, 5.791, 19.75], [5.617, 0.465, 23.775], [2.252, 8.482, 18.609], [7.379, 0.498, 21.833], [2.122, 4.343, 22.312], [9.17, 4.572, 20.192], [1.978, 1.885, 19.956], [3.795, 2.338, 18.234], [5.663, 3.311, 18.414], [5.666, 9.94, 20.132], [9.117, 4.341, 22.313], [7.357, 5.752, 21.833], [0.389, 5.819, 19.538], [3.857, 0.788, 19.721], [0.385, 9.562, 18.525], [5.614, 4.345, 22.316], [2.124, 2.908, 23.84], [9.271, 7.04, 19.722], [2.121, 8.158, 23.841], [0.234, 4.262, 18.112], [2.207, 9.884, 20.214], [5.605, 1.951, 19.974], [7.376, 8.476, 22.03], [4.078, 10.283, 14.868], [5.616, 5.713, 23.794], [9.013, 9.878, 20.189], [3.859, 0.496, 21.828], [7.352, 9.838, 18.143], [5.622, 9.587, 22.312], [5.614, 2.906, 23.84], [2.204, 4.506, 19.909], [3.872, 8.472, 22.022], [7.856, 5.366, 15.082], [3.866, 1.756, 23.409], [1.95, 3.111, 18.382], [3.868, 3.22, 22.014], [5.633, 4.757, 20.137], [7.37, 7.005, 23.417], [0.374, 8.476, 22.02], [0.376, 5.753, 21.828], [7.364, 3.226, 22.02], [0.338, 0.632, 19.772], [0.374, 7.009, 23.411], [2.123, 9.594, 22.314], [3.876, 5.749, 21.831], [7.335, 0.754, 19.667], [9.193, 1.835, 19.5], [6.825, 7.509, 19.093], [7.367, 1.759, 23.411], [9.126, 8.156, 23.843], [4.455, 5.073, 17.949], [4.808, 3.679, 13.455], [3.926, 9.952, 18.221], [5.583, 8.771, 18.527], [1.972, 9.447, 16.617], [0.736, 7.052, 17.873], [0.716, 1.574, 17.764], [5.578, 8.72, 16.577], [8.283, 1.12, 10.961], [4.709, 1.71, 15.024], [2.687, 7.248, 11.818], [9.029, 2.582, 16.058], [7.157, 2.015, 18.012], [5.116, 3.413, 16.285], [8.308, 7.541, 16.924], [3.661, 8.847, 15.833], [6.372, 4.766, 14.118], [8.798, 6.844, 15.302], [9.396, 9.867, 16.525], [5.105, 5.733, 15.248], [0.56, 0.083, 16.551], [0.115, 6.639, 15.355], [1.785, 6.601, 16.055], [8.009, 8.268, 14.49]]}, "structure_after_r2SCAN": {"cell_angstrom": [10.5, 10.5, 29.0], "elements": "Si Si O O O Si O Si Si O O Si O O Si O O O O O O Si O O Si Si Si Si O O O Si O O O O Si O Si O O O O O Si O O O Si O O Si O Si O O Si O O O Si O Si O O O O O Si O Si O O O O Hf O Hf O Hf O O Hf O Hf Hf O O Hf O O O Hf O Hf O Hf O O O Hf O Hf O Hf Hf O Hf O O O O O O O O O O O O Hf O O O O Hf Hf O O Hf O O O Hf Hf Hf O Hf O O Hf O O O O Ti O O O O Hg Hg O O O O O Ti Ti Ti O O Ti O Ti O", "tags": "0110110001000111101101101011110110011101111111001001001110100000110001002121111122221222211212122111112211122121112121212212121212222122211122111111111111111111111111", "positions_angstrom": [[5.265, 9.789, 6.213], [7.567, 5.744, 9.258], [5.186, 7.697, 12.084], [4.364, 3.748, 6.618], [8.677, 5.313, 10.392], [1.393, 4.169, 12.49], [2.082, 4.79, 7.269], [4.171, 7.804, 8.226], [0.012, 1.104, 6.94], [3.645, 9.752, 11.927], [4.382, 6.175, 7.946], [0.307, 8.926, 5.948], [2.952, 1.602, 7.423], [9.729, 1.596, 13.689], [9.224, 8.598, 11.364], [7.624, 3.166, 14.094], [6.792, 5.732, 12.656], [5.263, 8.869, 7.591], [0.226, 3.816, 11.384], [9.463, 10.143, 11.664], [6.665, 4.502, 8.739], [3.856, 8.253, 11.381], [1.804, 2.933, 9.146], [0.81, 10.486, 6.052], [0.844, 1.568, 13.65], [8.231, 9.89, 6.185], [1.096, 6.85, 11.889], [6.603, 7.027, 11.701], [1.344, 3.114, 13.699], [1.512, 0.877, 12.337], [0.596, 0.721, 8.438], [4.851, 4.892, 16.463], [7.751, 0.852, 15.268], [3.448, 6.298, 5.577], [4.139, 8.991, 5.287], [1.071, 5.665, 13.002], [2.926, 0.633, 11.576], [7.497, 2.584, 10.162], [2.056, 1.378, 8.756], [3.774, 7.435, 17.35], [9.318, 8.267, 9.77], [3.181, 7.656, 15.006], [6.56, 6.694, 10.107], [3.185, 4.778, 16.578], [10.232, 4.91, 10.27], [2.902, 4.171, 11.901], [1.498, 8.148, 5.157], [10.365, 4.466, 8.745], [8.646, 2.144, 14.806], [6.758, 9.815, 5.527], [2.825, 8.132, 7.368], [6.168, 3.243, 9.617], [8.307, 6.558, 8.038], [2.994, 7.885, 5.76], [3.99, 8.155, 9.773], [2.731, 0.6, 9.969], [4.302, 3.374, 12.071], [8.932, 0.849, 6.577], [-0.08, 7.886, 12.207], [9.318, 9.075, 5.259], [3.603, 5.219, 6.838], [0.397, 2.699, 6.83], [4.455, 2.186, 7.225], [5.073, 0.924, 6.388], [5.22, 3.779, 10.819], [0.745, 6.163, 10.459], [5.297, 2.321, 8.624], [10.45, 8.149, 7.367], [1.056, 3.74, 7.938], [7.79, 8.094, 11.911], [9.045, 8.014, 8.196], [8.076, 9.159, 7.618], [2.777, 5.884, 23.874], [2.657, 7.134, 20.103], [9.773, 5.884, 23.871], [9.683, 8.718, 18.539], [8.128, 4.659, 18.238], [4.457, 6.052, 19.816], [1.423, 0.86, 14.98], [7.982, 9.551, 16.031], [9.766, 3.075, 23.93], [2.772, 0.634, 23.88], [1.024, 1.926, 23.508], [1.028, 0.672, 21.925], [9.58, 3.253, 17.965], [9.779, 9.763, 22.411], [9.778, 0.635, 23.882], [1.023, 3.398, 22.122], [4.525, 7.174, 23.507], [3.976, 1.778, 12.005], [4.935, 7.905, 19.545], [6.274, 8.324, 23.934], [8.185, 5.918, 19.834], [6.27, 0.634, 23.867], [2.878, 8.65, 18.734], [8.033, 0.667, 21.924], [2.776, 4.512, 22.403], [9.817, 4.735, 20.32], [2.583, 2.04, 19.972], [4.426, 2.523, 18.36], [6.321, 3.438, 18.465], [6.321, 10.077, 20.238], [9.77, 4.509, 22.405], [8.011, 5.92, 21.924], [1.014, 5.953, 19.647], [4.476, 0.977, 19.802], [1.012, 9.729, 18.61], [6.268, 4.514, 22.407], [2.777, 3.076, 23.931], [9.905, 7.18, 19.797], [2.775, 8.326, 23.932], [0.82, 4.421, 18.208], [2.836, 10.046, 20.32], [6.256, 2.088, 20.051], [8.029, 8.644, 22.122], [4.723, 10.28, 15.004], [6.27, 5.882, 23.885], [9.64, 10.01, 20.272], [4.513, 0.665, 21.919], [7.963, 9.969, 18.215], [6.276, 9.756, 22.403], [6.267, 3.074, 23.931], [2.852, 4.66, 19.931], [4.526, 8.641, 22.114], [8.224, 5.564, 15.041], [4.52, 1.925, 23.5], [2.564, 3.304, 18.352], [4.522, 3.388, 22.106], [6.286, 4.901, 20.237], [8.024, 7.174, 23.508], [1.028, 8.644, 22.112], [1.029, 5.922, 21.92], [8.017, 3.394, 22.112], [0.98, 0.805, 19.853], [1.028, 7.178, 23.502], [2.776, 9.762, 22.405], [4.529, 5.918, 21.923], [7.972, 0.887, 19.754], [9.833, 1.978, 19.592], [7.479, 7.654, 19.202], [8.02, 1.928, 23.503], [9.78, 8.324, 23.934], [5.198, 5.268, 18.045], [5.049, 3.58, 13.512], [4.551, 10.102, 18.342], [6.21, 8.903, 18.656], [2.608, 9.607, 16.715], [1.323, 7.224, 17.962], [1.283, 1.756, 17.762], [6.17, 8.771, 16.715], [8.403, 1.074, 10.929], [5.164, 1.736, 14.555], [2.562, 7.442, 11.84], [9.495, 2.768, 16.057], [7.817, 2.133, 18.104], [5.747, 3.516, 16.393], [8.91, 7.649, 16.992], [4.233, 8.867, 15.943], [6.755, 4.84, 14.226], [9.33, 6.95, 15.362], [9.984, 9.987, 16.628], [5.436, 5.771, 15.265], [1.151, 0.201, 16.625], [0.644, 6.607, 15.505], [2.295, 6.653, 16.263], [8.631, 8.417, 14.571]]}, "run_times": ["melt and quench of 2 cells with the learned potential PET-MAD, 64 runs (166 atoms): 3,304 to 5,383 s each on 4 vCPUs (AMD EPYC, Intel Xeon).", "r²SCAN relaxation, 123 runs (166 atoms): 114 to 1,283 s each on 16 vCPUs (AMD EPYC, Intel Xeon).", "HSE06 single point, 4 runs (166 atoms): 434 to 530 s each on 16 vCPUs (AMD EPYC)."]}